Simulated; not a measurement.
{"formula": "Mn3Ni3AsP2", "space_group": "P-62m", "property": "magnetic ground state among collinear orders", "method": {"name": "r²SCAN", "program": "dft", "known_error": "On metals of V to Ni other than oxides and halides in our tests, it told rightly whether a magnet has a net moment or is an antiferromagnet in 82 of 96, made strong magnets' net moments 14% too large on average, and gave moments to 13 of 22 that have no magnetic order. Its competing phases and elements may have used any of our builds. Put on one zero, their energies agreed within 0.13 meV per atom in nine of ten, but about one magnetic run in fifty ended in another state."}, "notes": ["The moments are spins alone, and a site's is that within a sphere whose radius is about 0.4 of its atom's shortest bond.", "Plain r²SCAN's moments in the antiferromagnetic metals that we tested were about right where the measured ones are large, but 1 to 2 μB too high where those are about 2 μB or less. Plain r²SCAN also gives moments, small or large, to many metals that have no magnetic order.", "r²SCAN's large moments on Mn made several metals' volumes over 5% too large in our tests."], "caution": "Some of these results are doubtful; see the notes after them.", "structure": {"cell": {"a": 5.985, "c": 3.652}, "sites": [["Mn", "3f", 0.4192, 0, 0], ["Ni", "3g", 0.7385, 0, 0.5], ["As", "1a", 0, 0, 0], ["P", "2d", "1/3", "2/3", 0.5]], "relaxed_in": "r²SCAN", "starting_structure": "a calculated one from the Open Quantum Materials Database"}, "values": {"magnetic_order": "antiferromagnetic", "kind_of_order_is_decided_in_this_method": true, "net_moment_μB_per_formula_unit": 0.0, "site_moments_μB": {"Mn": [3.6, -3.6], "Ni": [0.15, -0.15, 0.06, -0.06], "As": [0.09, -0.09]}, "list_of_orders": [{"order": "the ground state's order (spins opposed in 2/3 of the Mn–Mn pairs at 3.10 Å, none at 3.65 Å, none at 4.40 Å and 2/3 at 6.00 Å)", "energy_meV_per_magnetic_atom": -23}, {"order": "parallel spins", "energy_meV_per_magnetic_atom": 0}, {"order": "spins opposed in 2/3 of the Mn–Mn pairs at 3.10 Å, all at 3.65 Å, 2/3 at 4.40 Å and half at 6.00 Å", "energy_meV_per_magnetic_atom": 1.1}, {"order": "spins opposed in 2/3 of the Mn–Mn pairs at 3.10 Å, none at 3.65 Å, 2/3 at 4.40 Å and half at 6.00 Å", "energy_meV_per_magnetic_atom": 12.4}]}, "ground_state": {"method": "r²SCAN", "program": "dft", "energy_above_hull_meV_per_atom": 25}, "notes_on_the_results": {"notes": ["By their coarse meshes of k-points, the list's energies can be several meV off.", "Spins are opposed in 2/3 of the Mn–Mn pairs at 3.11 Å and in none at 3.65 Å.", "This is the lowest state found from nine collinear starts. The list's distances and energies, per Mn, are from rougher runs with fewer k-points, on the structure relaxed from parallel spins. With the two compared states relaxed and with the full k-points, this state lies 26 meV per Mn below parallel spins. The list leaves out further states, from +12.7 up.", "By our own fit to the orders' energies, the couplings compete. So a non-collinear order, which this search leaves out, is likely to be lower.", "In its magnetic order, a distortion shifts atoms by up to 0.01 Å, which is averaged out in the structure that is given."]}}